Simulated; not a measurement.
{"formula": "C4H12CaO10", "space_group": "P-1", "property": "Seebeck coefficient against doping and temperature", "of": {"carriers": "holes"}, "method": {"name": "Boltzmann equation at a constant relaxation time, on r²SCAN's bands with spin–orbit coupling and without rVV10", "program": "The DFT code and BoltzTraP2 26.3.1", "known_error": "In our only tests with gaps over 1 eV in r²SCAN, on three oxides and TiCoSb, whose gaps reach 2.2 eV, it fell short of all 14 measured coefficients, typically by a third. Our checks add no k-points between the lines that a note describes, so a value can occasionally be off by several times what they show, above all where many bands cross near an edge, as in a supercell."}, "notes": ["Each mass is that of one parabolic band with as many holes and the same conductivity or Seebeck coefficient.", "While one sign of carrier conducts, the coefficient depends on how the relaxation time changes with energy, and not on its length. The second set of values has scattering in proportion to the density of states, which in doped crystals missed measurements by more, nearly always falling short, and sometimes had the wrong sign.", "The highest power factor is sought among the dopings of 10¹⁷ to 10²¹ per cm³ that give the coefficient the carriers' own sign, and leave the Fermi level within 0.5 eV of the gap.", "Doping only moves the Fermi level in the static crystal's bands, which is crude at 10²¹ per cm³. Phonon drag and polarons are left out, and whether the crystal can be so doped or so heated isn't calculated.", "The remaining notes are on the crystal's structure and ground state.", "The gap in r²SCAN+rVV10 is typically 20 to 30% too narrow, by our tests."], "caution": "Some of these results are doubtful; see the notes after them.", "values": {"net_doping_per_cm3": [1e+18, 1e+19, 1e+20, 1e+21], "seebeck_coefficient_microvolt_per_K": {"300 K": [707, 508, 310, 110], "600 K": [746, 547, 348, 144], "900 K": [761, 562, 363, 158]}, "seebeck_coefficient_with_scattering_by_density_of_states_microvolt_per_K": {"300 K": [692, 494, 296, 101], "600 K": [738, 540, 341, 139], "900 K": [756, 557, 358, 153]}, "seebeck_coefficient_by_axis_microvolt_per_K": {"best conducting": {"300 K": [706, 508, 309, 109], "600 K": [746, 548, 349, 145], "900 K": [761, 563, 364, 158]}, "second": {"300 K": [717, 519, 320, 115], "600 K": [747, 548, 349, 141], "900 K": [758, 560, 361, 153]}, "third": {"300 K": [null, null, null, null], "600 K": [null, null, null, null], "900 K": [null, null, null, null]}}, "conductivity_over_relaxation_time_1e18_per_ohm_m_s": {"300 K": [0.005, 0.05, 0.49, 4.4], "600 K": [0.0037, 0.037, 0.37, 3.2], "900 K": [0.0028, 0.028, 0.28, 2.5]}, "conductivity_over_relaxation_time_by_axis_1e18_per_ohm_m_s": {"best conducting": {"300 K": [0.011, 0.11, 1.1, 10], "600 K": [0.0085, 0.084, 0.84, 7.4], "900 K": [0.0064, 0.064, 0.64, 5.6]}, "second": {"300 K": [0.0032, 0.032, 0.32, 3.0], "600 K": [0.0025, 0.025, 0.25, 2.2], "900 K": [0.0019, 0.019, 0.19, 1.6]}, "third": {"300 K": [null, null, null, null], "600 K": [null, null, null, null], "900 K": [null, null, null, null]}}, "fermi_level_below_the_valence_band_top_eV": {"300 K": [-0.16, -0.1, -0.04, 0.04], "600 K": [-0.36, -0.24, -0.12, 0.01], "900 K": [-0.58, -0.4, -0.22, -0.03]}, "conductivity_mass_in_electron_masses": {"300 K": [5.7, 5.7, 5.7, 6.4], "600 K": [7.6, 7.6, 7.7, 8.7], "900 K": [10, 10, 10, 11]}, "seebeck_mass_in_electron_masses": {"300 K": [5.2, 5.2, 5.1, 4.0], "600 K": [3.5, 3.5, 3.5, 2.9], "900 K": [2.6, 2.6, 2.6, 2.2]}, "highest_power_factor_over_relaxation_time_1e10_W_per_m_K2_s": {"300 K": 6.9, "600 K": 7.5, "900 K": 6.6}, "doping_at_that_power_factor_per_cm3": {"300 K": 4e+20, "600 K": 6e+20, "900 K": 6e+20}, "seebeck_coefficient_at_that_power_factor_microvolt_per_K": {"300 K": 184, "600 K": 196, "900 K": 200}, "gap_of_these_bands_eV": 4.85}, "structure": {"cell": {"a": 6.097, "b": 8.205, "c": 10.229, "alpha": 94.67, "beta": 105.09, "gamma": 108.43}, "sites": [["Ca", "2i", 0.1491, 0.3026, 0.2263], ["H", "2i", 0.0217, 0.2542, 0.7937], ["H", "2i", 0.1827, 0.5112, 0.9313], ["H", "2i", 0.1804, 0.9419, 0.045], ["H", "2i", 0.2122, 0.8629, 0.6338], ["H", "2i", 0.2542, 0.7834, 0.0328], ["H", "2i", 0.2306, 0.0195, 0.4097], ["H", "2i", 0.2825, 1.008, 0.7668], ["H", "2i", 0.2636, 0.2613, 0.6283], ["H", "2i", 0.3315, 0.5265, 0.5684], ["H", "2i", 0.3881, 0.1937, 0.0352], ["H", "2i", 0.4726, 0.1715, 0.4435], ["H", "2i", 0.5122, 0.1589, 0.178], ["C", "2i", 0.0778, 0.369, 0.746], ["C", "2i", 0.1222, 0.6522, 0.3856], ["C", "2i", 0.3108, 0.3745, 0.7087], ["C", "2i", 0.488, 0.3566, 0.837], ["O", "2i", 0.1113, 0.8168, 0.004], ["O", "2i", 0.1185, 0.5232, 0.8348], ["O", "2i", 0.1834, 0.5222, 0.4091], ["O", "2i", 0.2168, 0.8818, 0.7303], ["O", "2i", 0.2129, 0.7997, 0.4636], ["O", "2i", 0.2978, 0.1417, 0.4013], ["O", "2i", 0.3272, 0.5137, 0.1003], ["O", "2i", 0.3541, 0.152, 0.1175], ["O", "2i", 0.416, 0.5319, 0.6668], ["O", "2i", 0.4336, 0.2099, 0.8752]], "relaxed_in": "r²SCAN+rVV10", "starting_structure": "a measured one from the Crystallography Open Database"}, "ground_state": {"method": "r²SCAN+rVV10", "program": "dft", "energy_above_hull_meV_per_atom": 71, "magnetic_order": "none"}, "notes_on_the_results": {"notes": ["The holes are so heavy that they may hop rather than move in bands, which the calculation assumes.", "The bands have a gap of 4.85 eV, against a gap of 4.85 eV without spin–orbit coupling.", "Within 0.3 eV of their top, the valence bands have maxima at the zone-boundary point k = (0, 0.5, 0) (one valley) and at the zone-boundary point k = (0, 0.5, −0.5) (one valley, 0.13 eV lower). Here k is in the reciprocal axes of the conventional cell. Valleys with a barrier of under 15 meV between them count as one. Where two bands cross, the interpolation can make the crossing look like a valley.", "The sums count the calculated bands' states within 1.2 eV of the band edges, with BoltzTraP2's limit on the Fermi function's argument (fd._FD_XMAX) set to 60. For the second set, our script finds the mean squared velocity at each energy in bins of 0.005 meV, on up to eight randomly shifted k-meshes.", "BoltzTraP2 interpolated the bands from 393 k-points that symmetry leaves distinct, and misses further points near the edges by about 1 meV. The crystal's lattice planes lie up to 9.7 Å apart, so each k-point near a band edge was put on a line of 12 across the zone, at right angles to those planes. As a check, the sums were repeated with lines of half as many, and with a Fourier series that is smoother from one line to the next, each time with other random shifts. That changes the given tables of Seebeck coefficients and conductivities by 4% or less, with a coefficient's size taken as at least 86 μV/K and at most 500. Any that it changes by over 5%, or doesn't give, is null, as is an axis's coefficient wherever its conductivity is. So is any mass or power factor that rests on one, or itself changes by over 10%, or whose best doping isn't settled.", "The values without an axis are for grains of all orientations side by side. In so low a symmetry the axes are the conductivity's principal ones, which are found anew at each doping and temperature. It can conduct under 5% as well along the third as it does at best, so the coefficient there is of little use.", "The remaining notes are on the crystal's structure and ground state.", "Its volume ends 5% smaller than in the measured structure from which it began. The calculation leaves out thermal and zero-point expansion."]}, "run_times": {"this_property": ["r²SCAN single point, 2 runs (54 atoms): 11 s (24 k-points) and 20 s (90 k-points) on 16 vCPUs (AMD EPYC).", "r²SCAN single point with band energies, 3 runs (54 atoms, 24 k-points): from 12 s (bands at 15 k-points) to 31 s (bands at 114 k-points) on 16 vCPUs (AMD EPYC), summing to 57 s.", "r²SCAN+SOC single point with band energies, 2 runs (54 atoms, 24 k-points): 86 s (bands at 86 k-points) and 1.9 min (bands at 46 k-points) on 16 vCPUs (Intel Xeon).", "r²SCAN+SOC single point with band energies, 2 runs (54 atoms, 24 k-points): 3.1 min (bands at 153 k-points) and 4.3 min (bands at 154 k-points) on 16 vCPUs (Intel Xeon).", "BoltzTraP2, band interpolation and Boltzmann transport, 3 runs (54 atoms, 16 bands): from 19 s (198 irreducible k-points) to 22 s (393 irreducible k-points) on 4 vCPUs (Intel Xeon), summing to 62 s.", "BoltzTraP2, band interpolation and search for valleys (54 atoms, 16 bands, 92 irreducible k-points): 2 s on 4 vCPUs (AMD EPYC).", "Together these used 3.3 vCPU-hours."]}}